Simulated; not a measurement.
{"series": "The resistivity of foreign atoms on the Al site 4i (number 2) of CuAl", "what_changes": "the foreign element", "about": "These values are gathered from the members' own records, and the series may have further members that aren't given here. A pair of members is compared in the methods that have both. The methods disagree on it if two put it in opposite orders, each by more than any stated margin, and it's otherwise too close to tell if one is within that margin. Signs are counted likewise. A percentage is null where the mean size is within the margin. Agreement between methods doesn't show that they're right.", "quantities": [{"quantity": "the added resistivity in the dilute limit, in µΩ·cm per at.%, as a mean over directions", "methods_and_checks": ["The cold residual resistivity of a lone relaxed defect, by plane-wave PAW DFT, with no spin–orbit coupling. This method passed its lab check on elemental metals. The main method differed from the measured residual resistivities of 67 solutes and vacancies, in 12 elemental metals, by 30% on average, where our limit for passing is 35%. The 6 vacancies were off by a factor of 1.6 on average (5 too high), and the 12 solutes in cobalt by a factor of 1.6 on average (11 too low). The worst was a magnetic solute, too low by a factor of 4.9 in r²SCAN, but within a quarter in three other functionals. The main method differed from 6 less certain values, among them Ru's only two, by a factor of 2.3 on average. We found no measurement for Rh, Ir or a compound."], "members": [{"member": "H begun on the Al site 4i (number 2), with a host atom displaced", "note": "A host atom has moved 2.31 Å from its site, so the name says only how the defect began, and the method is less reliable for it.", "r²SCAN": 7.28, "PBEsol": 6.65, "RPBE": 6.53, "LAK": 7.29}, {"member": "N beside a vacancy on the Al site 4i (number 2)", "note": "In r²SCAN it's only metastable, since the same atoms are 1.04 eV lower as a pair: N at a vacancy of Cu, near Cu on the Al site 4i (number 2).", "r²SCAN": 29.9, "PBEsol": 28.8, "RPBE": 28.0, "LAK": 30.2}, {"member": "F bound to a vacancy on the Al site 4i (number 2)", "r²SCAN": 14.3, "PBEsol": 13.7, "RPBE": 13.7, "LAK": 14.5}, {"member": "Mg", "r²SCAN": 1.54, "PBEsol": 1.41, "RPBE": 1.45, "LAK": 1.54}, {"member": "Si", "r²SCAN": 1.56, "PBEsol": 1.5, "RPBE": 1.71, "LAK": 1.61}, {"member": "Cl bound to a vacancy on the Al site 4i (number 2)", "r²SCAN": 16.7, "PBEsol": 16.1, "RPBE": 16.1, "LAK": 16.8}, {"member": "Ti", "r²SCAN": 18.2, "PBEsol": 19.0, "RPBE": 19.1, "LAK": 17.9}, {"member": "Co", "note": "Its final runs have a smearing of 0.03 eV, in place of our usual 0.1, unless this note says otherwise. In r²SCAN it lies 1.0 eV above two separate defects, Co on the Cu site 4i (number 1) and Cu on the Al site 4i (number 2), so it's probably only metastable against parting into those. The functionals differ widely here. A magnetic defect's scattering depends on how near each puts its spin-split levels to the Fermi level, so the first one's value is no surer than the others'.", "r²SCAN": 5.74, "PBEsol": 21.4, "RPBE": 14.8}, {"member": "Ni", "note": "In r²SCAN it lies 1.1 eV above two separate defects, Ni on the Cu site 4i (number 1) and Cu on the Al site 4i (number 2), so it's probably only metastable against parting into those.", "r²SCAN": 8.65, "PBEsol": 7.93, "RPBE": 7.49, "LAK": 8.57}, {"member": "Ru", "note": "In r²SCAN it lies 1.9 eV above two separate defects, Ru on the Cu site 4i (number 2) and Cu on the Al site 4i (number 2), so it's probably only metastable against parting into those.", "r²SCAN": 31.8, "PBEsol": 30.0, "RPBE": 28.6, "LAK": 31.8}, {"member": "W", "note": "In r²SCAN it lies 0.7 eV above two separate defects, W on the Cu site 4i (number 2) and Cu on the Al site 4i (number 2), so it's probably only metastable against parting into those.", "r²SCAN": 37.5, "PBEsol": 38.4, "RPBE": 37.5, "LAK": 35.7}], "agreement": {"margin": 0.1, "PBEsol against r²SCAN": {"on_each_member's_sign": {"agree": 11, "disagree": 0}, "on_each_pair's_order": {"agree": 49, "disagree": 5, "too_close_to_tell": 1}, "mean_difference": 1.07, "mean_absolute_difference_as_percent_of_the_mean_size": 13.3, "mean_absolute_difference_in_changes_between_members_as_percent_of_their_mean_size": 25.2}, "RPBE against r²SCAN": {"on_each_member's_sign": {"agree": 11, "disagree": 0}, "on_each_pair's_order": {"agree": 51, "disagree": 3, "too_close_to_tell": 1}, "mean_difference": 0.165, "mean_absolute_difference_as_percent_of_the_mean_size": 10.6, "mean_absolute_difference_in_changes_between_members_as_percent_of_their_mean_size": 19.5}, "LAK against r²SCAN": {"on_each_member's_sign": {"agree": 10, "disagree": 0}, "on_each_pair's_order": {"agree": 44, "disagree": 0, "too_close_to_tell": 1}, "mean_difference": -0.152, "mean_absolute_difference_as_percent_of_the_mean_size": 1.7, "mean_absolute_difference_in_changes_between_members_as_percent_of_their_mean_size": 3.5}}}]}